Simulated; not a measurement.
{"formula": "Sr5Au2Sn", "space_group": "I4/mcm", "property": "orbital make-up of the electronic states", "method": {"name": "r²SCAN, with Löwdin's projections of the states", "program": "our DFT code", "known_error": "In our tests on 61 crystals, our DFT code and VASP agreed within 0.05 eV on a centre and 1 point on a share nine times in ten, but another choice of orbitals often changes a share by 10 to 60% of itself, and typically moves a centre by 0.1 eV, or by 0.3 for an early metal's d and 0.7 for a metal's p."}, "notes": ["Our DFT code projects the states on free atoms' orbitals, made orthogonal by Löwdin's method, and our own script averages over energy, so counts and shares are approximate.", "The values leave out spin–orbit coupling."], "caution": "Some of these results are doubtful; see the notes after them.", "values": {"filled_shells": null, "shares_at_the_fermi_level_percent": null}, "structure": {"cell": {"a": 8.432, "c": 15.631}, "sites": [["Sr", "4c", 0, 0, 0], ["Sr", "16l", 0.1742, 0.6742, 0.1399], ["Au", "8h", 0.3794, 0.8794, 0], ["Sn", "4a", 0, 0, 0.25]], "relaxed_in": "r²SCAN", "starting_structure": "a calculated one from the Alexandria database"}, "ground_state": {"method": "r²SCAN", "program": "our DFT code", "energy_above_hull_meV_per_atom": 21, "magnetic_order": "ferromagnetic", "kind_of_order_is_decided_in_this_method": false}, "notes_on_the_results": {"notes": ["A run for this analysis departs from the ground state's: a moment differs by 0.27 μB. So one of the two isn't converged, or they are in different states. For that reason its figures, which follow, don't count as the crystal's values. Filled states per atom, of the shells that this analysis covers, with their centre, and in brackets their mean energies around the 10% and the 90% mark: Au 5d, 9.9 electrons at −4.73 eV (−5.27 to −4.20); Sn 5s, 1.8 electrons at −6.91 eV (−7.09 to −4.83); Sn 5p, 4.4 electrons at −1.47 eV (−2.25 to −0.37). Energies are from the Fermi level, and states are counted down to −12 eV, or −17 for Sn 5s and Sn 5p. A shell may have gaps between its marks, and a little weight in a distant band can pull either one far out.", "A run for this analysis departs from the ground state's: a moment differs by 0.27 μB. So one of the two isn't converged, or they are in different states. For that reason its figures, which follow, don't count as the crystal's values. States at the Fermi level, per eV and per atom of each element: Sr 4d 0.544, Au 5d 0.034, Sn 5s 0.015 and Sn 5p 0.811. So the states there are 55% Sr 4d, 1% Au 5d, 16% Sn 5p and 27% in other orbitals. The d shell of Sr is wide enough to take in part of its neighbours' states, so its share can be too high. All the states, of both spins, per eV and atom: 0.621 at the Fermi level. Below it they average 0.684 over 0.3 eV and 0.489 over 1.5 eV, and above it 0.568 and 0.756. Within 1.5 eV of the Fermi level, and averaged over about 0.1 eV, that density is highest (1.18) at +0.60 eV, and stays above half of that from +0.18 to +1.08 eV. It is lowest (0.18) at +1.20 eV.", "The remaining notes are on the crystal's structure and ground state.", "The magnetic order is undecided, since no order with opposed spins was tried. DFT often gives a metal weak moments that the real one lacks, so this one's may not be real."]}, "run_times": {"this_property": ["Our DFT code, r²SCAN single point with density of states, 4 runs (16 atoms, 9×9×9 k-mesh for the density of states, spin-polarised): from 2.6 min (5×5×5 k-mesh) to 5.0 min (8×8×8 k-mesh) on 16 vCPUs (Intel Xeon), summing to 15 min.", "Of these, the runs added for the analysis of the shells (methods run: r²SCAN) used 1.9 vCPU-hours.", "Of these, the runs added for the analysis of the Fermi level (methods run: r²SCAN) used 2.0 vCPU-hours.", "A calculation may also rest on runs that weren't added for it."]}}